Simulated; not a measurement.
{"formula": "TbBi2O4Cl", "space_group": "P4/mmm", "property": "lattice thermal conductivity", "of": {"temperature_K": 300}, "method": {"name": "the phonons' Boltzmann equation with three-phonon, four-phonon and isotope scattering, and wave-like tunnelling between branches, on forces from r²SCAN", "program": "Our DFT code, phono3py 4.13 and FourPhonon 1.3, with our own scripts for the force constants", "known_error": "In our test of r²SCAN near 300 K on 44 crystals that are bonded in three dimensions, it lay typically 13% above single crystals' measured values and 50% above polycrystals', and one in ten was off by a factor of 2."}, "notes": ["The conductivity is a mean over directions, for the perfect lattice as it is at 0 K, whether or not that survives to this temperature.", "The force constants were fitted to the forces in 90 randomly displaced supercells, with Born charges found by perturbation theory in our DFT code with r²SCAN.", "The strongest bonds set the cubic forces' share, which says little of a loosely held atom.", "The carriers' medians are weighted by the heat that each mode carries, and that of the free path needn't be the product of the other two. These medians follow whichever modes still carry the heat, so more scattering can raise them.", "The carriers' speed along a direction is only its part that way, and the figures that name no direction are of the mean.", "Branches are counted from the lowest at each wavevector.", "The phonons' mesh has 1,183 wavevectors, and a listed mode's share of the heat is that of all its equivalent wavevectors together. The modes nearest Γ also stand for the longer waves that the mesh misses, so their shares, and those of the lowest frequencies, depend on the mesh.", "Tunnelling between branches is in the conductivity, and is left out of the shares of the heat and of the medians.", "The 4f levels of Tb, which scatter phonons and hold heat in a real crystal, are left out.", "Wavevectors q are in the reciprocal axes of the conventional cell.", "The vibrations are calculated without spin–orbit coupling, which can shift them with such heavy atoms.", "Our tests of these vibrations against measurement had no crystal with a partly filled 4f shell in the core.", "The remaining notes are on the crystal's structure and ground state.", "Tb is calculated as trivalent, with its 4f electrons held in the core, so their moment and levels are left out. Its PAW file is pslibrary's, regenerated with an added f projector that was set by agreement with VASP.", "Tb's filled 4f level can really lie above the anions' bands, and narrow the gap greatly.", "The gap in r²SCAN is typically 20 to 30% too narrow, by our tests.", "With spin–orbit coupling a gap in r²SCAN is usually too narrow, so it needn't be nearer the real one than the gap without.", "The ground state's values with spin–orbit coupling are our DFT code's without it, plus the changes that VASP finds in r²SCAN, since our DFT code can't add it with our PAW files that hold 4f electrons in the core."], "caution": "Some of these results are doubtful; see the notes after them.", "values": {"conductivity_W_per_m_K": 6.8, "conductivity_by_axis_W_per_m_K": {"a": 9.6, "b": 9.6, "c": 1.2}, "isotopically_pure_conductivity_W_per_m_K": 6.8, "conductivity_in_100_nm_grains_W_per_m_K": 5.0, "conductivity_by_axis_within_one_100_nm_grain_W_per_m_K": {"a": 7.0, "b": 7.0, "c": 0.88}, "frequency_below_which_heat_is_carried_in_100_nm_grains_cm-1": {"50%": 72, "90%": 326}, "percent_of_heat_by_the_lowest_three_branches_in_100_nm_grains": 59, "lattice_thermal_diffusivity_mm2_per_s": 3.2, "isochoric_heat_capacity_MJ_per_m3_K": 2.1, "heat_carriers": {"median_free_path_nm": 28, "median_speed_km_per_s": 2.2, "median_lifetime_ps": 14, "percent_of_heat_capacity_that_carries_half_the_heat": 3.0}, "heat_carriers_along_the_best_direction": {"median_speed_km_per_s": 2.0, "median_lifetime_ps": 13, "percent_of_heat_capacity_that_carries_half_the_heat": 1.9}, "heat_carriers_along_the_worst_direction": {"median_speed_km_per_s": 1.2, "median_lifetime_ps": 25, "percent_of_heat_capacity_that_carries_half_the_heat": 0.31}, "frequency_below_which_heat_is_carried_cm-1": {"50%": 59, "90%": 307}, "percent_of_heat_by_frequency_cm-1": {"0 to 50": 39, "50 to 100": 39, "100 to 150": 7, "150 to 200": 1, "200 to 250": 0, "250 to 300": 2, "300 to 350": 5, "350 to 400": 3, "over 400": 2}, "percent_of_heat_by_branch": {"1": 20, "2": 27, "3": 21, "4": 7, "5": 4, "6": 1, "7 to 24": 20}, "modes_that_carry_the_most_heat": [{"branch": 2, "at": "q = (1/13, 0, 0)", "equivalent_wavevectors": 4, "frequency_cm-1": 21, "speed_km_per_s": 3.0, "lifetime_ps": 110, "percent_of_heat": 3.3}, {"branch": 3, "at": "q = (1/13, 0, 0)", "equivalent_wavevectors": 4, "frequency_cm-1": 30, "speed_km_per_s": 4.5, "lifetime_ps": 36, "percent_of_heat": 2.3}, {"branch": 3, "at": "q = (1/13, 1/13, 1/7)", "equivalent_wavevectors": 8, "frequency_cm-1": 47, "speed_km_per_s": 4.4, "lifetime_ps": 26, "percent_of_heat": 2.3}, {"branch": 3, "at": "q = (1/13, 0, 1/7)", "equivalent_wavevectors": 8, "frequency_cm-1": 32, "speed_km_per_s": 4.0, "lifetime_ps": 25, "percent_of_heat": 2.1}, {"branch": 2, "at": "q = (1/13, 0, 1/7)", "equivalent_wavevectors": 8, "frequency_cm-1": 23, "speed_km_per_s": 2.8, "lifetime_ps": 45, "percent_of_heat": 1.8}, {"branch": 2, "at": "q = (2/13, 1/13, 1/7)", "equivalent_wavevectors": 16, "frequency_cm-1": 37, "speed_km_per_s": 2.6, "lifetime_ps": 35, "percent_of_heat": 1.8}, {"branch": 3, "at": "q = (1/13, 1/13, 0)", "equivalent_wavevectors": 4, "frequency_cm-1": 47, "speed_km_per_s": 4.7, "lifetime_ps": 31, "percent_of_heat": 1.8}, {"branch": 2, "at": "q = (2/13, 1/13, 0)", "equivalent_wavevectors": 8, "frequency_cm-1": 37, "speed_km_per_s": 2.7, "lifetime_ps": 41, "percent_of_heat": 1.2}], "heat_capacity_weighted_anharmonic_linewidth_percent_of_frequency": 2.7, "cubic_forces_at_classical_thermal_displacements_percent_of_harmonic": 15, "four_phonon_percent_of_heat_carrying_phonons_scattering": 9, "tunnelling_percent_of_conductivity": 3}, "structure": {"cell": {"a": 3.868, "c": 8.989}, "sites": [["Tb", "1a", 0, 0, 0], ["Bi", "2h", 0.5, 0.5, 0.2776], ["O", "4i", 0, 0.5, 0.1547], ["Cl", "1b", 0, 0, 0.5]], "relaxed_in": "r²SCAN", "starting_structure": "a measured one from the Crystallography Open Database"}, "ground_state": {"method": "r²SCAN", "program": "our DFT code", "energy_above_hull_meV_per_atom": 0, "magnetic_order_without_4f_moments": "none"}, "notes_on_the_results": {"notes": ["The conductivity would be 13% higher without four-phonon scattering, and unchanged in the relaxation-time approximation.", "Our own correction for the longest sound waves, which phono3py's mesh samples poorly, gives 7% of the conductivity.", "The grains' walls are taken to scatter every phonon. The conductivity in grains includes 0.22 W/(m K) of tunnelling, which was calculated again with the walls' scattering added to the modes' widths. The values by axis within one grain include tunnelling.", "Tunnelling isn't calculated again for the mean values without four-phonon scattering and with one isotope of each element, but is held at 0.22 W/(m K).", "By the fitted force constants, the lowest optical mode at Γ is 58 cm⁻¹, moving the atoms mostly perpendicular to c, with 96% of its kinetic energy on Bi; and the lowest mode of the waves that double the cell, at Z, is 20 cm⁻¹, moving the atoms mostly perpendicular to c, with 69% of its kinetic energy on Bi and 23% on Tb. Under 40 cm⁻¹ the fit can be off by tens of cm⁻¹, and can hide a weak instability. A mode can be low because its atoms are heavy, so these shares needn't show which atom is held most loosely.", "A separate calculation of its harmonic spectrum, by frozen waves, found no imaginary mode at its own wavevectors.", "The remaining notes are on the crystal's structure and ground state.", "The ground state's band edges weren't searched for again with spin–orbit coupling, so its gap with that may be too wide."]}, "run_times": {"this_property": ["Drawing of randomly displaced supercells: 1 s on 4 vCPUs (AMD EPYC).", "Our DFT code, r²SCAN single point, 80 runs: from 13 s (24 atoms, 12 k-points) to 32 s (40 atoms, 10 k-points) on 4 vCPUs (AMD EPYC), summing to 31 min.", "Our DFT code, r²SCAN single point, 14 runs: from 7 s (40 atoms, 12 k-points) to 22 s (40 atoms, 3×3×3 k-mesh) on 16 vCPUs (AMD EPYC), summing to 3.2 min.", "Our DFT code, r²SCAN DFPT permittivity and Born charges with their ground state (8 atoms, 100 k-points, 400-point k-mesh for the field's response in a reduced basis, 1,176-point k-mesh for the sum of the electric susceptibility): 1.9 min on 4 vCPUs (AMD EPYC).", "phono3py and FourPhonon, phonon Boltzmann transport with three-phonon scattering and randomly sampled four-phonon processes, after a fit of force constants to given forces (8 atoms, 1,183 three-phonon q-points): 2.7 min on 16 vCPUs (AMD EPYC).", "Together these used 3.8 vCPU-hours."]}}